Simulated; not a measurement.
{"formula": "ZrTa8Nb2", "space_group": "C2/m", "property": "Bader charges", "method": {"name": "r²SCAN, with Bader's analysis of the density", "program": "our DFT code", "known_error": "In our tests on over 100 crystals, our DFT code's and VASP's mean charges of an element differed by 0.01 e in the median, and by about 0.3 e at most, in perchlorates, where our DFT code's match a calculation with all the electrons."}, "notes": ["Sites are numbered by element in the order of the structure's list, and are given only where an element's atoms differ by 0.05 e or more.", "A Bader charge is not an oxidation state: in a salt it's usually smaller, and in an alloy it also counts how the atoms share the space.", "Our own script averages the atoms' charges, and gives any maximum of the density on a bond between two like atoms of a non-metal or metalloid to those atoms.", "Electrons between the atoms, as in an electride, count as an atom's unless the density has a maximum there.", "The values leave out spin–orbit coupling."], "values": {"mean_charges_e": {"Zr": 0.93, "Ta": -0.15, "Nb": 0.13}, "charges_of_unlike_sites_e": {"Ta1": -0.08, "Ta2": -0.08, "Ta3": -0.24, "Ta4": -0.2}, "mean_basin_volumes_Å3": {"Zr": 15.6, "Ta": 19.2, "Nb": 17.1}}, "structure": {"cell": {"a": 17.022, "b": 3.314, "c": 7.459, "beta": 105.26}, "sites": [["Zr", "2a", 0, 0, 0], ["Ta", "4i", 0.0917, 0, 0.4538], ["Ta", "4i", 0.1827, 0, 0.9058], ["Ta", "4i", 0.3569, 0, 0.8149], ["Ta", "4i", 0.4536, 0, 0.2851], ["Nb", "4i", 0.2732, 0, 0.3649]], "relaxed_in": "r²SCAN", "starting_structure": "a calculated one from the Alexandria database"}, "ground_state": {"method": "r²SCAN", "program": "our DFT code", "energy_above_hull_meV_per_atom": 58, "magnetic_order": "none"}, "run_times": {"this_property": ["Our DFT code, r²SCAN single point with Bader charges (11 atoms, 450 k-points): 37 s on 16 vCPUs (Intel Xeon)."]}}